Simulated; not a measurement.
{"formula": "Y16Mg3Pd4Al", "space_group": "R3m", "property": "relaxed structure and formation energy", "method": {"name": "r²SCAN", "program": "dft", "known_error": "On alloys and other crystals with few anions or none in our tests, it missed measured formation enthalpies by 0.05 eV per atom and volumes by 1.5% on average. Its competing phases and elements may have used any of our builds. Put on one zero, their energies agreed within 0.13 meV per atom in nine of ten, but about one magnetic run in fifty ended in another state."}, "notes": ["A learned potential took the relaxation's first steps, and DFT finished it. No distortion of lower symmetry was looked for, except any that an order of spins or orbitals brings, so the crystal may be unstable against one.", "The hull is built from a list of measured and predicted phases of these elements, in the same method. Most of those were relaxed by a learned potential and then loosely by DFT, which in a few left the potential's cell as it was.", "In our tests the cohesive energies of 22 transition metals missed by 0.4 eV per atom on average, and a compound carries its elements' errors in proportion.", "The states at the Fermi level are averaged over about 0.1 eV.", "A label such as Y1 counts that element's sites, in the structure's order.", "The formation energy is relative to hcp Y (ferromagnetic in r²SCAN, unlike the real metal; the moments lower that metal by about 40 meV per Y atom), hcp Mg, fcc Pd (ferromagnetic in r²SCAN, unlike the real metal; the moments lower that metal by about 10 meV per Pd atom) and fcc Al.", "Our list of phases has no other structure of this formula, so none was compared."], "values": {"formation_energy_eV_per_atom": -0.404, "energy_above_hull_meV_per_atom": 0, "cohesive_energy_eV_per_atom": 4.2, "band_gap_eV": 0.0, "states_at_fermi_level_per_eV_per_atom": 0.92, "unenhanced_sommerfeld_coefficient_mJ_per_K2_per_mol_of_atoms": 2.18, "density_g_per_cm3": 4.9, "volume_Å3_per_atom": 27.5, "magnetic_order": "none", "dimensions_of_bonding": 3, "is_polar": true, "nearest_neighbours_Å": {"Y–Pd": 2.86, "Mg–Mg": 3.07, "Mg–Al": 3.11, "Y–Al": 3.24, "Y–Mg": 3.36}, "neighbours": {"Y1": "3 Pd at 2.86 Å, 3 Mg at 3.48 Å and 6 Y (3 at 3.59 and 3 at 3.69 Å)", "Y2": "1 Al at 3.24 Å, 1 Mg at 3.41 Å, 10 Y at 3.52 to 3.70 Å and 2 Pd at 3.57 Å", "Y3": "2 Pd at 2.88 Å (153° apart), 1 Mg at 3.50 Å, 1 Al at 3.52 Å and 10 Y at 3.64 to 3.75 Å", "Y4": "3 Pd (2 at 2.87 and 1 at 2.88 Å), 2 Mg at 3.41 Å, 1 Al at 3.43 Å and 6 Y at 3.52 to 3.68 Å", "Y5": "2 Pd at 2.87 and 2.88 Å (155° apart), 2 Mg at 3.59 Å and 10 Y at 3.67 to 3.70 Å", "Y6": "2 Mg at 3.36 Å, 2 Pd at 3.55 and 3.57 Å and 10 Y at 3.57 to 3.67 Å", "Mg": "2 Mg at 3.07 Å, 1 Al at 3.11 Å and 9 Y at 3.36 to 3.59 Å [icosahedron]", "Pd1 and Pd2": "9 Y (6 at 2.86 to 2.88 and 3 at 3.55 to 3.57 Å)", "Al": "3 Mg at 3.11 Å and 9 Y (3 at 3.24, 3 at 3.43 and 3 at 3.52 Å) [icosahedron]"}, "lowest_mixture_of_other_formulas": [{"formula": "Y4MgPd", "space_group": "F-43m", "share_of_atoms": 0.75, "formation_energy_eV_per_atom": -0.369, "structure_is_from": "the Materials Project"}, {"formula": "Y4PdAl", "space_group": "F-43m", "share_of_atoms": 0.25, "formation_energy_eV_per_atom": -0.494, "structure_is_by_analogy": true}], "energy_above_that_mixture_meV_per_atom": -3}, "structure": {"cell": {"a": 9.79, "c": 23.854}, "sites": [["Y", "3a", 0, 0, 0], ["Y", "9b", 0.1217, 0.8783, 0.6625], ["Y", "9b", 0.1278, 0.8722, 0.4135], ["Y", "9b", 0.1973, 0.8027, 0.7998], ["Y", "9b", 0.2077, 0.7923, 0.9538], ["Y", "9b", 0.2105, 0.7895, 0.2052], ["Mg", "9b", 0.2287, 0.7713, 0.5413], ["Pd", "3a", 0, 0, 0.2057], ["Pd", "9b", 0.1423, 0.8577, 0.0646], ["Al", "3a", 0, 0, 0.7674]], "relaxed_in": "r²SCAN", "before_relaxation": {"source": "a guess, made by putting other elements into another crystal's structure, and relaxing or resizing it with learned potentials", "space_group": "R3m", "cell": {"a": 9.799, "c": 23.77}, "sites": [["Y", "3a", 0, 0, 0], ["Y", "9b", 0.1219, 0.8781, 0.6612], ["Y", "9b", 0.1275, 0.8725, 0.4124], ["Y", "9b", 0.1969, 0.8031, 0.7998], ["Y", "9b", 0.2079, 0.7921, 0.9537], ["Y", "9b", 0.2103, 0.7897, 0.2044], ["Mg", "9b", 0.2288, 0.7712, 0.5411], ["Pd", "3a", 0, 0, 0.205], ["Pd", "9b", 0.1424, 0.8576, 0.0655], ["Al", "3a", 0, 0, 0.7673]]}}, "notes_on_the_results": {"notes": ["The relaxed crystal is itself among the listed phases, one built by analogy with a form of Y₁₆Mg₃Ni₄Al.", "No lower state came from starting with parallel or opposed spins. The relaxation ended with a net 0.22 μB in its cell of 24 atoms, which counts as only a trace, so the final run had no spin."]}, "run_times": {"relaxation_and_ground_state": ["The learned potential PET-MAD, first guess at the structure, which DFT may not use (24 atoms): 13 s on 4 vCPUs (Intel Xeon).", "r²SCAN single point, 2 runs (24 atoms): 37 s (4×4×4 k-mesh, light settings) and 55 s (16 k-points, spin-polarised) on 4 vCPUs.", "r²SCAN single point, 23 runs: from 20 s (24 atoms, 5×5×5 k-mesh) to 2.2 min (24 atoms, 4×4×4 k-mesh, spin-polarised, light settings) on 16 vCPUs, summing to 18 min.", "r²SCAN relaxation, 2 runs (24 atoms, 4×4×4 k-mesh, spin-polarised, 5 steps): 1.9 to 2.1 min each on 16 vCPUs (AMD EPYC).", "r²SCAN single point with band energies (24 atoms, 4×4×4 k-mesh, bands at 60 k-points): 35 s on 16 vCPUs (AMD EPYC).", "Together these used 6.1 vCPU-hours."]}}